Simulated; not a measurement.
{"formula": "YbZn2As2", "space_group": "P-3m1", "property": "band gap", "method": {"name": "HSE06, without phonons or spin–orbit coupling, but for the values that name the coupling", "program": "dft", "known_error": "In our tests on two compounds of divalent ytterbium, HSE06's gap without spin–orbit coupling was 0.3 and 0.85 eV narrower than the measured one."}, "notes": ["The change that spin–orbit coupling makes to the gap is from HSE06 made self-consistent with it.", "HSE06 puts ytterbium's filled 4f levels too high, so a gap that starts from them is too narrow, and far too narrow with the coupling.", "The remaining notes are on the crystal's structure and ground state.", "r²SCAN binds trivalent Yb too weakly, by about 0.6 eV for each Yb atom beyond its usual error, and divalent YbCl₂ by 0.4, in our tests against measurement."], "caution": "The crystal's structure or ground state is in some doubt; see the notes after the results.", "structure": {"cell": {"a": 4.155, "c": 6.818}, "sites": [["Yb", "1a", 0, 0, 0], ["Zn", "2d", "1/3", "2/3", 0.365], ["As", "2d", "1/3", "2/3", 0.7444]], "relaxed_in": "r²SCAN", "starting_structure": "a calculated one from the Materials Project"}, "values": {"band_gap_eV": 0.66, "gap_type": "indirect", "valence_top_at": "Γ", "conduction_bottom_at": "M", "least_direct_gap_eV": 0.86, "least_direct_gap_at": "Γ", "band_gap_with_spin_orbit_eV": 0.53, "least_direct_gap_with_spin_orbit_eV": 0.77}, "ground_state": {"method": "r²SCAN", "program": "dft", "energy_above_hull_meV_per_atom": 0, "band_gap_eV": 0.0, "band_gap_with_spin_orbit_eV": 0.0, "magnetic_order": "none"}, "notes_on_the_results": {"notes": ["The structure was relaxed as a metal's, since r²SCAN leaves it no gap.", "The remaining notes are on the crystal's structure and ground state.", "r²SCAN puts ytterbium's filled 4f states too high, which often closes a gap. In that functional the crystal's electrons nearly fill whole bands, so the real one may well be a semiconductor.", "Spin–orbit coupling takes the ground state's density of states at the Fermi level from 0.14 to 1.52 per eV per atom. So large a change may come from a sharp peak, and is then unreliable."]}, "run_times": {"this_property": ["HSE06 single point with band energies, 2 runs (5 atoms, 196 k-points): 51 s (bands at 7 k-points) and 58 s (bands at 4 k-points) on 16 vCPUs.", "HSE06+SOC single point with band energies, 2 runs (5 atoms, 196 k-points): 3.0 min (bands at 1 k-point) and 4.6 min (bands at 4 k-points) on 16 vCPUs (AMD EPYC).", "Together these used 2.5 vCPU-hours."]}}